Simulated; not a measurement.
{"formula": "Li3Cr2O5", "space_group": "P-1", "property": "electric field gradients and quadrupole couplings", "method": {"name": "r²SCAN+U (U = 1 eV on Cr)", "program": "dft", "known_error": "In our tests on 74 crystals, none a known magnet or with a U, 83 quadrupole couplings lay typically 10% from the measured ones, but small ones can be far off, and in four salts with nearly degenerate d orbitals Fe's Mössbauer splittings were mostly 1.6 to 3 times too large."}, "notes": ["The gradients are for atoms at rest. Vzz is the tensor's principal value of largest size. A coupling is the size of eQVzz/h, for the isotope's tabulated quadrupole moment Q (Stone, IAEA, INDC(NDS)-0833, 2021). A site's number counts its element's sites in the structure's order.", "The gradients are those of the magnetic state, whose order, uneven filling of the orbitals or slight distortion can give a site a gradient or an asymmetry that the structure's symmetry forbids. Where it makes a site's atoms differ, the largest is given. An NQR line leaves out the hyperfine field of that order, which would split it.", "The remaining notes are on the crystal's structure and ground state.", "In our tests on oxides, the gap in r²SCAN with a U missed measured ones by 0.5 eV on average, and was about as often too wide as too narrow.", "r²SCAN+U can choose the wrong magnetic order, or give one to a crystal that really has none."], "caution": "Some of these results are doubtful; see the notes after them.", "values": {"sites": {"Li1": {"Vzz_1e21_V_per_m2": -0.054, "asymmetry": 0.43, "Vzz_axis": "towards a neighbouring O", "isotope": "7Li", "quadrupole_coupling_size_MHz": 0.052, "highest_NQR_line_MHz": 0.027}, "Li2": {"Vzz_1e21_V_per_m2": 0.07, "asymmetry": 0.99, "isotope": "7Li", "quadrupole_coupling_size_MHz": 0.067, "highest_NQR_line_MHz": 0.039}, "Li3": {"Vzz_1e21_V_per_m2": -0.089, "asymmetry": 0.67, "Vzz_axis": "towards a neighbouring O", "isotope": "7Li", "quadrupole_coupling_size_MHz": 0.086, "highest_NQR_line_MHz": 0.046}, "Li4": {"Vzz_1e21_V_per_m2": 0.059, "asymmetry": 0.56, "Vzz_axis": "towards a neighbouring O", "isotope": "7Li", "quadrupole_coupling_size_MHz": 0.057, "highest_NQR_line_MHz": 0.03}, "Cr1": {"Vzz_1e21_V_per_m2": 1.02, "asymmetry": 0.78, "isotope": "53Cr", "quadrupole_coupling_size_MHz": 3.71, "highest_NQR_line_MHz": 2.04}, "Cr2": {"Vzz_1e21_V_per_m2": -6.69, "asymmetry": 0.35, "isotope": "53Cr", "quadrupole_coupling_size_MHz": 24.3, "highest_NQR_line_MHz": 12.4}, "O1": {"Vzz_1e21_V_per_m2": -5.22, "asymmetry": 0.11, "isotope": "17O", "quadrupole_coupling_size_MHz": 3.23, "highest_NQR_line_MHz": 0.966}, "O2": {"Vzz_1e21_V_per_m2": -1.27, "asymmetry": 0.49, "isotope": "17O", "quadrupole_coupling_size_MHz": 0.783, "highest_NQR_line_MHz": 0.225}, "O3": {"Vzz_1e21_V_per_m2": 2.3, "asymmetry": 0.43, "isotope": "17O", "quadrupole_coupling_size_MHz": 1.42, "highest_NQR_line_MHz": 0.413}, "O4": {"Vzz_1e21_V_per_m2": 2.25, "asymmetry": 0.87, "isotope": "17O", "quadrupole_coupling_size_MHz": 1.39, "highest_NQR_line_MHz": 0.376}, "O5": {"Vzz_1e21_V_per_m2": -1.66, "asymmetry": 0.66, "isotope": "17O", "quadrupole_coupling_size_MHz": 1.02, "highest_NQR_line_MHz": 0.287}}}, "structure": {"cell": {"a": 4.979, "b": 5.036, "c": 7.662, "alpha": 70.43, "beta": 70.66, "gamma": 79.88}, "sites": [["Li", "1a", 0, 0, 0], ["Li", "1h", 0.5, 0.5, 0.5], ["Li", "2i", 0.1099, 0.5047, 0.2919], ["Li", "2i", 0.2813, 0.4964, 0.9045], ["Cr", "2i", 0.1947, 0.9994, 0.6033], ["Cr", "2i", 0.4118, 0.0047, 0.193], ["O", "2i", 0.0632, 0.2308, 0.1635], ["O", "2i", 0.1572, 0.7757, 0.4386], ["O", "2i", 0.2731, 0.2216, 0.7436], ["O", "2i", 0.3752, 0.7737, 0.042], ["O", "2i", 0.4533, 0.2263, 0.3518]], "relaxed_in": "r²SCAN+U (U = 1 eV on Cr)", "starting_structure": "a guess, made by putting other elements into another crystal's structure, and relaxing or resizing it with learned potentials"}, "ground_state": {"method": "r²SCAN+U", "program": "dft", "energy_above_hull_meV_per_atom": 17, "magnetic_order": "antiferromagnetic"}, "notes_on_the_results": {"notes": ["Where the asymmetry is near 1, Vzz's sign and axis say little.", "The remaining notes are on the crystal's structure and ground state.", "Against the structure on which the magnetic orders were first compared, the change to the lowest one's structure shifts atoms by up to 0.09 Å.", "The electrons with a U may settle in several states, and this is the lowest that a search found in this cell.", "The search for the ground state also went on from the structure and moments of another calculation of this crystal, which had ended lower than its usual starts, and whose times aren't counted here. That calculation began from its own structure, in space group P-1, which may have been a measured one."]}, "run_times": {"this_property": ["r²SCAN+U single point with electric field gradients (40 atoms, 140 k-points, spin-polarised): 2.0 min on 16 vCPUs (Intel Xeon)."]}}